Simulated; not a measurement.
{"material": "amorphous Hf₅₄Si₃₆Al₁₀ oxide", "family": "amorphous high-κ oxides", "design": {"base": "Hf", "second": "Al", "second_percent": 10, "third": "Si", "third_percent": 36, "fourth": null, "fourth_percent": 0, "nitrogen": 0}, "nominal_atomic_percent": {"Al": 3.39, "Hf": 18.31, "O": 66.1, "Si": 12.2}, "method": "The learned potential PET-MAD-S 1.6 cooled 6 melts of about 100 atoms (starting temperature 4100 to 4500 K) at 91 to 99 K/ps, with its pressure corrected to DFT's, to 45% of their starting temperature, and then to 300 K in a few ps. r²SCAN+rVV10 then relaxed each glass's atoms and volume at 0 K. Springs kept the hot anions from pairing. So fast a quench leaves more disorder than a real glass has, and the composition may really crystallise or unmix. VASP then calculated the cells in r²SCAN+rVV10 at one k-point, without spin. A cell counts as relaxed if no force is over 0.15 eV/Å. A learned potential proposes how the ions follow a strain or a field, and directions in which it slides are pinned. That can leave one cell's modulus a fifth too high. The moduli are Voigt's averages, an upper bound. Neighbours are counted within 1.32 times the cation's usual distance to its three nearest anions, and their means are over the cations. The mean bond length averages each kind of bond's median. The formation energy is from the elements' crystals and molecules, whose runs had their own cutoff and k-meshes, with no correction. The electrons' responses are plain r²SCAN's. The spectrum is of independent electrons on a finer mesh, with the empty bands raised by HSE06's shift. Tauc's line is fitted where α is 30,000 to 200,000 per cm, and no gap is given where it ends well below the cells' lowest transitions. The index is at 633 nm, from ε∞ in a finite field, with that spectrum's dispersion.", "check_against_measurements": {"summary": "Against measurements on dense films and bulk glasses of oxides and oxynitrides, this method's mean error, and its root-mean-square error in a change, were: density 1% low and 5% (45 cases); Young's modulus 18% low and 21% (29 cases); index 1% high and 3% (34 cases); dielectric constant κ 3% low and 37% (76 cases); Tauc gap 13% low and 23% (31 cases, and 1 with no value). Over amorphous materials of all sorts, they were 1% high and 2% for 50 bond lengths, and 1% high and 13% for 53 coordination numbers. No formation energy or thermal conductivity was compared.", "properties": {"density": {"bar": "met", "least_change_taken_as_resolved": "12%"}, "Young's modulus": {"bar": "missed, with an error in a change of 21% (23% among films), against a bar of 11% and 64% for predicting no change", "least_change_taken_as_resolved": "26%"}, "refractive index": {"bar": "missed, with an error in a change of 4.1% among films, against a bar of 3.5% and 19% for predicting no change", "least_change_taken_as_resolved": "7%"}, "dielectric constant κ": {"bar": "missed, with an error in a change of 37% (45% among films), against a bar of 15% and 90% for predicting no change", "least_change_taken_as_resolved": "57%"}, "Tauc gap": {"bar": "missed, with an error in a change of 23%, against a bar of 9% and 39% for predicting no change", "least_change_taken_as_resolved": "26%"}, "mean bond length": {"bar": "missed, with an error in a change of 2.7% among films, against a bar of 2% and 22% for predicting no change", "least_change_taken_as_resolved": "4%"}, "mean coordination number": {"bar": "missed, with an error in a change of 13% (15% among films), against a bar of 10% and 69% for predicting no change", "least_change_taken_as_resolved": "17%"}}}, "density_g_per_cm3": {"mean": 6.234, "standard_error": 0.07, "cells": 6}, "youngs_modulus_gpa": {"mean": 114.722, "standard_error": 4.643, "cells": 6}, "refractive_index": {"mean": 1.833, "standard_error": 0.013, "cells": 4}, "static_dielectric_constant": {"mean": 10.947, "standard_error": 0.232, "cells": 4}, "tauc_gap_ev": {"mean": 5.852, "standard_error": 0.018, "cells": 4}, "mean_coordination": {"mean": 5.202, "standard_error": 0.024, "cells": 6}, "mean_bond_length_angstrom": {"mean": 1.939, "standard_error": 0.004, "cells": 6}, "formation_energy_ev_per_atom": {"mean": -3.364, "standard_error": 0.003, "cells": 6}, "reuss_lower_bound_on_youngs_modulus_gpa": 96.509, "neighbours": {"Al": {"O": {"number": 4.4, "median_distance_angstrom": 1.797}}, "Hf": {"O": {"number": 6.109, "median_distance_angstrom": 2.093}}, "O": {"Al": {"number": 0.222, "median_distance_angstrom": 1.797}, "Hf": {"number": 1.697, "median_distance_angstrom": 2.093}, "Si": {"number": 0.747, "median_distance_angstrom": 1.633}}, "Si": {"O": {"number": 4.055, "median_distance_angstrom": 1.633}}}, "spectrum": {"note": "Near and below the gap it includes the defect states that so fast a quench leaves.", "photon_energy_ev": [4.9, 5.4, 5.9, 6.4, 6.9, 7.4, 7.9, 8.4, 8.9], "epsilon_2": [0.0, 0.002, 0.047, 0.297, 0.958, 1.893, 2.827, 3.341, 3.404]}, "notes_on_the_results": {"remarks": ["HSE06's highest filled and lowest empty levels at Γ, which may be a defect's, lie 5.19, 5.80, 5.70, 5.78 eV apart in the cells. It puts the six levels on each side of the gap 1.15 eV further apart, on average, than r²SCAN does.", "Tauc's line is fitted to the cells' mean r²SCAN spectrum of independent electrons, raised by that much, where α is 30,000 to 200,000 cm⁻¹. α first reaches 10,000 cm⁻¹ at 6.05 eV and 100,000 cm⁻¹ at 6.75 eV.", "The cells' own indices are 1.846, 1.858, 1.831, 1.796, and those cells' mean density is 6.197 g/cm³."]}, "run_times": ["melt and quench on the learned potential PET-MAD-S 1.6 (with VASP's single points, to correct its pressure), 6 runs (98 to 101 atoms): 7,375 to 7,866 s each on 4 vCPUs (AMD EPYC).", "r²SCAN+rVV10 relaxation in VASP, 6 runs (98 to 101 atoms): 298 to 510 s each on 16 vCPUs (AMD EPYC).", "r²SCAN response to a field in VASP, 4 runs (100 to 101 atoms): 689 to 1,424 s each on 16 vCPUs (AMD EPYC, Intel Xeon).", "r²SCAN+rVV10 force constants in VASP, 4 runs (100 to 101 atoms): 426 to 854 s each on 16 vCPUs (AMD EPYC, Intel Xeon).", "r²SCAN+rVV10 elastic constants in VASP, 6 runs (98 to 101 atoms): 769 to 1,124 s each on 16 vCPUs (AMD EPYC, Intel Xeon).", "HSE06 levels in VASP, 4 runs (100 to 101 atoms): 171 to 276 s each on 16 vCPUs (AMD EPYC).", "r²SCAN optical spectrum in VASP, 4 runs (100 to 101 atoms): 449 to 787 s each on 16 vCPUs (AMD EPYC).", "r²SCAN response to a field in VASP (again, by damped steps, as the Born charges had missed their sum rule) (100 atoms): 2,669 s on 16 vCPUs (AMD EPYC)."]}